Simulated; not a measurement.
{"formula": "CaCr2O4", "space_group": "Pnma", "property": "band gap", "method": {"name": "HSE06, without phonons or spin–orbit coupling", "program": "dft", "known_error": "In our tests on 44 magnetic insulators of 3d metals, HSE06 missed the measured gap, mostly an edge of absorption, by 0.7 eV on average, and was usually too wide."}, "notes": ["Whether the gap is direct is judged in the zone of the magnetic cell, which is twice as large as the crystal's primitive cell and folds its bands.", "Excitations within a partly filled d shell can absorb light far below this gap.", "The remaining notes are on the crystal's structure and ground state.", "r²SCAN+U can choose the wrong magnetic order, or give one to a crystal that really has none."], "values": {"band_gap_eV": 4.67, "gap_type": "indirect, but nearly direct", "least_direct_gap_eV": 4.69, "sizes_of_the_largest_moments_within_atomic_spheres_μB": {"Cr": 2.45}}, "measured": ["Measured: ordered moment 2.88 μB (for Cr, 1.5 K, neutron powder diffraction)."], "structure": {"cell": {"a": 9.091, "b": 2.967, "c": 10.64}, "sites": [["Ca", "4c", 0.2403, 0.25, 0.1594], ["Cr", "4c", 0.0596, 0.25, 0.3871], ["Cr", "4c", 0.0836, 0.25, 0.899], ["O", "4c", 0.0827, 0.25, 0.573], ["O", "4c", 0.2977, 0.25, 0.8389], ["O", "4c", 0.3833, 0.25, 0.5251], ["O", "4c", 0.4726, 0.25, 0.2852]], "relaxed_in": "r²SCAN+U (U = 1 eV on Cr)", "starting_structure": "a measured one from the Crystallography Open Database"}, "ground_state": {"method": "r²SCAN+U", "program": "dft", "energy_above_hull_meV_per_atom": 0, "band_gap_eV": 3.18, "magnetic_order": "antiferromagnetic"}, "run_times": {"this_property": ["HSE06 single point with band energies (56 atoms, 8 k-points, bands at 3 k-points, spin-polarised): 5.3 min on 32 vCPUs (AMD EPYC)."]}}